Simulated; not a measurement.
{"formula": "Ag2P3O9", "space_group": "P6_3/mcm", "property": "Raman spectrum", "method": {"name": "harmonic modes at Γ, from force constants by displacements in r²SCAN", "program": "The DFT code, with our own scripts for the modes and their symmetries", "known_error": "In our tests on 8 metals, half of 23 measured Raman lines were met within 2.1%, but three were 13 to 15% off; none of those crystals had an imaginary mode at Γ."}, "notes": ["Only a few kinds of bond are examined in naming a mode's motion, so it may also stretch others.", "The lines' areas aren't calculated.", "Scattering by magnons is left out.", "A negative frequency is an imaginary one.", "The k-points can move a metal's low modes far: in our tests a denser mesh raised one by half in one metal, and made a large imaginary one real in another.", "The remaining notes are on the crystal's structure and ground state.", "Without a U, r²SCAN can turn an insulating oxide or halide with moments into a metal.", "r²SCAN can give a metal moments that are too large, or that the real one lacks, and can choose the wrong order."], "caution": "Some of these results are doubtful; see the notes after them.", "structure": {"cell": {"a": 6.63, "c": 9.698}, "sites": [["Ag", "4d", "1/3", "2/3", 0], ["P", "6g", 0.2579, 0, 0.25], ["O", "6g", 0.7821, 0, 0.25], ["O", "12k", 0.3732, 0, 0.1174]], "relaxed_in": "r²SCAN", "starting_structure": "a calculated one from the Alexandria database"}, "values": {"lines_allowed_by_symmetry": 18, "strongest_line_cm-1": null, "strongest_line_percent_of_area": null, "strongest_line_efficiency_1e-9_per_cm_per_sr": null, "total_efficiency_1e-9_per_cm_per_sr": null, "lines": [{"frequency_cm-1": -81, "symmetry": "E1g", "kinetic_energy_and_motion": "O 96%; bends P₃O₉ groups"}, {"frequency_cm-1": -17, "symmetry": "E2g", "kinetic_energy_and_motion": "O 63%, P 37%; shifts P₃O₉ groups"}, {"frequency_cm-1": 105, "symmetry": "E1g", "kinetic_energy_and_motion": "Ag 65%, O 25%"}, {"frequency_cm-1": 124, "symmetry": "E2g", "kinetic_energy_and_motion": "Ag 99%"}, {"frequency_cm-1": 161, "symmetry": "E1g", "kinetic_energy_and_motion": "O 60%, Ag 31%; turns P₃O₉ groups"}, {"frequency_cm-1": 301, "symmetry": "E2g", "kinetic_energy_and_motion": "O 79%, P 20%; bends P₃O₉ groups"}, {"frequency_cm-1": 331, "symmetry": "E1g", "kinetic_energy_and_motion": "O 92%; bends P₃O₉ groups"}, {"frequency_cm-1": 336, "symmetry": "A1g", "kinetic_energy_and_motion": "O 92%; bends P₃O₉ groups"}, {"frequency_cm-1": 361, "symmetry": "E2g", "kinetic_energy_and_motion": "O 97%; bends P₃O₉ groups"}, {"frequency_cm-1": 456, "symmetry": "E1g", "kinetic_energy_and_motion": "O 71%, P 28%; bends P₃O₉ groups"}, {"frequency_cm-1": 470, "symmetry": "E2g", "kinetic_energy_and_motion": "O 60%, P 39%; bends P₃O₉ groups"}, {"frequency_cm-1": 609, "symmetry": "A1g", "kinetic_energy_and_motion": "O 97%; bends P₃O₉ groups"}, {"frequency_cm-1": 629, "symmetry": "A1g", "kinetic_energy_and_motion": "P 57%, O 43%; stretches P–O symmetrically"}, {"frequency_cm-1": 755, "symmetry": "E2g", "kinetic_energy_and_motion": "P 61%, O 39%; stretches P–O"}, {"frequency_cm-1": 992, "symmetry": "E2g", "kinetic_energy_and_motion": "O 72%, P 28%; stretches P–O"}, {"frequency_cm-1": 1063, "symmetry": "E2g", "kinetic_energy_and_motion": "O 89%; stretches P–O"}, {"frequency_cm-1": 1119, "symmetry": "E1g", "kinetic_energy_and_motion": "O 56%, P 44%; stretches P–O antisymmetrically"}, {"frequency_cm-1": 1136, "symmetry": "A1g", "kinetic_energy_and_motion": "O 67%, P 33%; stretches P–O symmetrically"}], "optical_modes_by_where_symmetry_allows_them": {"Raman": "4A1g + 6E1g + 8E2g", "infrared": "4A2u + 7E1u", "neither Raman nor infrared": "A1u + 4A2g + 2B1g + 5B1u + 4B2g + 3B2u + 6E2u"}}, "ground_state": {"method": "r²SCAN", "program": "dft", "energy_above_hull_meV_per_atom": 3, "magnetic_order": "ferromagnetic", "kind_of_order_is_decided_in_this_method": false}, "notes_on_the_results": {"notes": ["In frozen waves, with the same functional and other k-points, the mode nearest to the one at 81i cm⁻¹ lies at 66i, so that frequency is doubtful.", "In r²SCAN the crystal has no gap, so any laser would be in resonance.", "An imaginary frequency means that in r²SCAN the crystal would distort along that vibration. Moving the atoms along the vibration at 81i cm⁻¹ would lower the space group to C2/c or C2/m, or further, depending on how its components are combined.", "An imaginary mode, E2u at 33i cm⁻¹, isn't Raman-active, and so isn't among the lines.", "Its harmonic spectrum, by frozen waves, has a mode of 67i cm⁻¹ at L, so the crystal may distort at 0 K, and all of this is for the undistorted structure. r²SCAN can invent an imaginary mode in a magnetic metal: in our test it gave a stable ferromagnet (hcp Co) a large one, in two programs.", "The remaining notes are on the crystal's structure and ground state.", "The magnetic order is undecided, since the lowest states are too close to rank with confidence.", "The Ag ions lie on a symmetry axis and, by a rough count from the net moment, may have their d level partly filled, and no run started from a Jahn–Teller distortion that alternates from ion to ion. So r²SCAN could have missed a gap that needs such a distortion, or an order of the orbitals or charges."]}, "run_times": {"this_property": ["r²SCAN finite-difference Γ-point phonons with their ground state (28 atoms, 320 k-points, spin-polarised): 32 min on 16 vCPUs (Intel Xeon)."]}}